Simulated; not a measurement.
{"formula": "AgSbTeO6", "space_group": "P-31c", "property": "Bader charges", "method": {"name": "r²SCAN, with Bader's analysis of the density", "program": "our DFT code", "known_error": "In our tests on over 100 crystals, our DFT code's and VASP's mean charges of an element differed by 0.01 e in the median, and by about 0.3 e at most, in perchlorates, where our DFT code's match a calculation with all the electrons."}, "notes": ["A Bader charge is not an oxidation state: in a salt it's usually smaller, and in an alloy it also counts how the atoms share the space.", "Our own script averages the atoms' charges, and gives any maximum of the density on a bond between two like atoms of a non-metal or metalloid to those atoms.", "The values leave out spin–orbit coupling.", "The remaining notes are on the crystal's structure and ground state.", "r²SCAN puts Cu's and Ag's filled d levels too high, so such a compound's gap is typically 0.8 to 1.5 eV too narrow, and can close."], "values": {"mean_charges_e": {"Ag": 0.8, "Sb": 3.03, "Te": 3.36, "O": -1.2}, "mean_basin_volumes_Å3": {"Ag": 19.1, "Sb": 9.3, "Te": 8.8, "O": 14.5}}, "structure": {"cell": {"a": 5.25, "c": 10.4}, "sites": [["Ag", "2b", 0, 0, 0], ["Sb", "2c", "1/3", "2/3", 0.25], ["Te", "2d", "2/3", "1/3", 0.25], ["O", "12i", 0.0082, 0.3812, 0.6455]], "relaxed_in": "r²SCAN", "starting_structure": "a calculated one from the Alexandria database"}, "ground_state": {"method": "r²SCAN", "program": "our DFT code", "energy_above_hull_meV_per_atom": 0, "magnetic_order": "none"}, "run_times": {"this_property": ["Our DFT code, r²SCAN single point with Bader charges (18 atoms, 196 k-points): 22 s on 4 vCPUs (AMD EPYC)."]}}